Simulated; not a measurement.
{"formula": "CaSi2B2O8", "space_group": "P-1", "property": "orbital make-up of the electronic states", "method": {"name": "r²SCAN, with Löwdin's projections of the states", "program": "our DFT code", "known_error": "In our tests on 61 crystals, our DFT code and VASP agreed within 0.05 eV on a centre and 1 point on a share nine times in ten, but another choice of orbitals often changes a share by 10 to 60% of itself, and typically moves a centre by 0.1 eV, or by 0.3 for an early metal's d and 0.7 for a metal's p."}, "notes": ["Our DFT code projects the states on free atoms' orbitals, made orthogonal by Löwdin's method, and our own script averages over energy, so counts and shares are approximate.", "A shell's centre is the mean energy of the middle 80% of its filled states, over all its element's atoms, and its marks are the means around their 10% and 90% points. Its count includes its share of the bonds, so a formally empty shell has one too.", "What a shell has below the lowest energy that is counted, as in the 2s bands of N, O and F, is left out, so its count can be short.", "Energies are from the valence-band top, and states are counted down to −12 eV. A shell may have gaps between its marks, so its centre is a mean and needn't be a level. Weight in a distant band can pull a mark far out, and the centre too.", "The shares of the highest filled and the lowest empty state are means over any states that are degenerate with them. Those within 0.3 eV can differ, since a flatter band nearby can outweigh that state.", "The rest of the states lies in shells that aren't named, such as most elements' outer s, or in no orbital, as between the atoms. Most metals' empty p shells aren't projected on, so their neighbours' counts and shares take in part of that weight.", "The empty d shell of Ca is projected on for the shares, and not for the counts.", "The d shell of Ca is wide enough to take in part of the neighbours' states, so its weight in the filled states can be too high.", "The remaining notes are on the crystal's structure and ground state.", "The gap in r²SCAN is typically 20 to 30% too narrow, by our tests."], "values": {"filled_shells": {"Si 3p": {"electrons_per_atom": 0.9, "centre_eV": -5.79, "lower_mark_eV": -7.9, "upper_mark_eV": -3.0}, "B 2p": {"electrons_per_atom": 1.1, "centre_eV": -5.75, "lower_mark_eV": -8.1, "upper_mark_eV": -3.1}, "O 2p": {"electrons_per_atom": 5.0, "centre_eV": -3.44, "lower_mark_eV": -7.7, "upper_mark_eV": -0.7}}, "shares_within_0.3_eV_of_the_valence_band_top_percent": {"O 2p": 96, "Ca 3d": 1, "Si 3p": 1, "the rest": 2}, "shares_within_0.3_eV_of_the_conduction_band_bottom_percent": {"Ca 3d": 65, "B 2p": 7, "O 2p": 4, "Si 3p": 2, "the rest": 22}, "shares_of_the_highest_filled_state_percent": {"O 2p": 96, "Ca 3d": 1, "the rest": 2}, "shares_of_the_lowest_empty_state_percent": {"Ca 3d": 62, "B 2p": 9, "O 2p": 3, "Si 3p": 1, "the rest": 25}}, "structure": {"cell": {"a": 5.65, "b": 5.676, "c": 7.011, "alpha": 104.13, "beta": 90.91, "gamma": 95.82}, "sites": [["Ca", "2i", 0.0822, 0.3171, 0.2211], ["Si", "2i", 0.3152, 0.8254, 0.5109], ["Si", "2i", 0.4344, 0.9054, 0.1564], ["B", "2i", 0.0576, 0.2036, 0.7691], ["B", "2i", 0.3829, 0.5268, 0.7759], ["O", "2i", 0.0406, 0.7621, 0.4113], ["O", "2i", 0.1295, 0.8798, 0.109], ["O", "2i", 0.1906, 0.4353, 0.8792], ["O", "2i", 0.2422, 0.0202, 0.7376], ["O", "2i", 0.3014, 0.5797, 0.6021], ["O", "2i", 0.3873, 0.074, 0.3947], ["O", "2i", 0.4276, 0.6434, 0.2571], ["O", "2i", 0.4897, 0.2103, 0.0829]], "relaxed_in": "r²SCAN", "starting_structure": "a calculated one from the Materials Cloud three-dimensional crystals database, as copied in the data set Massive Atomic Diversity"}, "ground_state": {"method": "r²SCAN", "program": "our DFT code", "energy_above_hull_meV_per_atom": 159, "magnetic_order": "none"}, "notes_on_the_results": {"notes": ["The remaining notes are on the crystal's structure and ground state.", "The crystal lies 159 meV per atom above another structure of this formula, a measured one (COD 9011472) in space group Pnma."]}, "run_times": {"this_property": ["Our DFT code, r²SCAN single point with density of states, 2 runs (26 atoms, 100 k-points, 800-point k-mesh for the density of states): 57 to 71 s each on 16 vCPUs (AMD EPYC).", "Of these, the runs added for the analysis of the shells (methods run: r²SCAN) used 19 vCPU-minutes.", "Of these, the runs added for the analysis of the band edges (methods run: r²SCAN) used 15 vCPU-minutes.", "A calculation may also rest on runs that weren't added for it."]}}